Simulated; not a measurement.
{"formula": "Cs2LiAsO4", "space_group": "Cmc2_1", "property": "Raman spectrum", "method": {"name": "harmonic modes at Γ, from force constants, Born charges and Raman tensors by perturbation theory in r²SCAN, with Placzek's formula for a powder's areas at 532 nm and 300 K, off resonance", "program": "The DFT code, with our own scripts for the modes, their symmetries and their areas", "known_error": "In our tests on 40 insulators, half of 110 measured Raman lines were met within 1.4%, and nine in ten within 7%; the line of largest area was the one that is measured strongest in 8 of 10 crystals (whose spectra we took from memory), and no efficiency was set against a measured one."}, "notes": ["Strongest means of largest area. Widths aren't calculated, and a narrow line may stand taller.", "Only a few kinds of bond are examined in naming a mode's motion, so it may also stretch others.", "Stability away from Γ wasn't calculated.", "The remaining notes are on the crystal's structure and ground state.", "The gap in r²SCAN is typically 20 to 30% too narrow, by our tests."], "caution": "Some of these results are doubtful; see the notes after them.", "structure": {"cell": {"a": 5.979, "b": 12.261, "c": 8.201}, "sites": [["Cs", "4a", 0, 0.0664, 0], ["Cs", "4a", 0, 0.3953, 0.1466], ["Li", "4a", 0, 0.2067, 0.4165], ["As", "4a", 0, 0.3017, 0.7023], ["O", "4a", 0, 0.1658, 0.6586], ["O", "4a", 0, 0.3619, 0.5152], ["O", "8b", 0.2321, 0.3383, 0.8073]], "relaxed_in": "r²SCAN", "starting_structure": "a measured one from the Crystallography Open Database"}, "values": {"lines_allowed_by_symmetry": 45, "strongest_line_cm-1": 817, "strongest_line_percent_of_area": 16, "strongest_line_efficiency_1e-9_per_cm_per_sr": 30, "total_efficiency_1e-9_per_cm_per_sr": 180, "lines": [{"frequency_cm-1": 45, "symmetry": "A1", "area_percent_of_strongest": null, "kinetic_energy_and_motion": "Cs 90%"}, {"frequency_cm-1": 47, "symmetry": "A2", "area_percent_of_strongest": null, "kinetic_energy_and_motion": "Cs 84%"}, {"frequency_cm-1": 56, "symmetry": "B2", "area_percent_of_strongest": 5, "kinetic_energy_and_motion": "Cs 99%"}, {"frequency_cm-1": 59, "symmetry": "A1", "area_percent_of_strongest": 29, "kinetic_energy_and_motion": "Cs 98%"}, {"frequency_cm-1": 69, "symmetry": "A2", "area_percent_of_strongest": 2, "kinetic_energy_and_motion": "Cs 76%, O 16%"}, {"frequency_cm-1": 71, "symmetry": "A1", "area_percent_of_strongest": 51, "kinetic_energy_and_motion": "Cs 98%"}, {"frequency_cm-1": 74, "symmetry": "B2", "area_percent_of_strongest": 2, "kinetic_energy_and_motion": "Cs 87%"}, {"frequency_cm-1": 77, "symmetry": "B2", "area_percent_of_strongest": 1, "kinetic_energy_and_motion": "Cs 92%"}, {"frequency_cm-1": 77, "symmetry": "B1", "area_percent_of_strongest": 3, "kinetic_energy_and_motion": "Cs 83%, O 17%"}, {"frequency_cm-1": 81, "symmetry": "B2", "area_percent_of_strongest": 2, "kinetic_energy_and_motion": "Cs 52%, O 24%, As 23%"}, {"frequency_cm-1": 88, "symmetry": "A2", "area_percent_of_strongest": "<1", "kinetic_energy_and_motion": "O 51%, As 24%, Cs 23%"}, {"frequency_cm-1": 91, "symmetry": "A1", "area_percent_of_strongest": 6, "kinetic_energy_and_motion": "Cs 38%, As 33%, O 28%; shifts AsO₄ groups"}, {"frequency_cm-1": 94, "symmetry": "B1", "area_percent_of_strongest": 6, "kinetic_energy_and_motion": "O 36%, Cs 32%, As 29%"}, {"frequency_cm-1": 100, "symmetry": "A1", "area_percent_of_strongest": 10, "kinetic_energy_and_motion": "O 48%, As 43%; shifts AsO₄ groups"}, {"frequency_cm-1": 119, "symmetry": "B1", "area_percent_of_strongest": "<1", "kinetic_energy_and_motion": "O 86%; turns AsO₄ groups"}, {"frequency_cm-1": 136, "symmetry": "A2", "area_percent_of_strongest": "<1", "kinetic_energy_and_motion": "O 77%, Cs 15%; turns AsO₄ groups"}, {"frequency_cm-1": 137, "symmetry": "B1", "area_percent_of_strongest": "<1", "kinetic_energy_and_motion": "O 88%; turns AsO₄ groups"}, {"frequency_cm-1": 142, "symmetry": "B2", "area_percent_of_strongest": 6, "kinetic_energy_and_motion": "As 56%, O 41%; shifts AsO₄ groups"}, {"frequency_cm-1": 158, "symmetry": "A2", "area_percent_of_strongest": 4, "kinetic_energy_and_motion": "O 81%, As 16%; turns AsO₄ groups"}, {"frequency_cm-1": 160, "symmetry": "A1", "area_percent_of_strongest": 8, "kinetic_energy_and_motion": "O 86%; turns AsO₄ groups"}, {"frequency_cm-1": 184, "symmetry": "B2", "area_percent_of_strongest": 10, "kinetic_energy_and_motion": "O 94%; turns AsO₄ groups"}, {"frequency_cm-1": 294, "symmetry": "A2", "area_percent_of_strongest": 41, "kinetic_energy_and_motion": "O 94%; bends AsO₄ groups"}, {"frequency_cm-1": 304, "symmetry": "B1", "area_percent_of_strongest": 4, "kinetic_energy_and_motion": "O 98%; bends AsO₄ groups"}, {"frequency_cm-1": 316, "symmetry": "B2", "area_percent_of_strongest": 4, "kinetic_energy_and_motion": "Li 60%, O 29%"}, {"frequency_cm-1": 322, "symmetry": "A1", "area_percent_of_strongest": 29, "kinetic_energy_and_motion": "O 74%, Li 20%; bends AsO₄ groups"}, {"frequency_cm-1": 343, "symmetry": "A1", "area_percent_of_strongest": 6, "kinetic_energy_and_motion": "Li 66%, O 30%"}, {"frequency_cm-1": 346, "symmetry": "A2", "area_percent_of_strongest": 10, "kinetic_energy_and_motion": "O 70%, Li 22%; bends AsO₄ groups"}, {"frequency_cm-1": 348, "symmetry": "B2", "area_percent_of_strongest": 3, "kinetic_energy_and_motion": "O 80%; bends AsO₄ groups"}, {"frequency_cm-1": 376, "symmetry": "B1", "area_percent_of_strongest": 19, "kinetic_energy_and_motion": "O 76%, As 20%; bends AsO₄ groups"}, {"frequency_cm-1": 379, "symmetry": "A1", "area_percent_of_strongest": 27, "kinetic_energy_and_motion": "O 67%, As 19%; bends AsO₄ groups"}, {"frequency_cm-1": 391, "symmetry": "A1", "area_percent_of_strongest": 9, "kinetic_energy_and_motion": "O 69%, Li 21%; bends AsO₄ groups"}, {"frequency_cm-1": 401, "symmetry": "B2", "area_percent_of_strongest": 9, "kinetic_energy_and_motion": "O 58%, Li 28%; bends AsO₄ groups"}, {"frequency_cm-1": 425, "symmetry": "B2", "area_percent_of_strongest": 4, "kinetic_energy_and_motion": "O 83%, As 16%; bends AsO₄ groups"}, {"frequency_cm-1": 442, "symmetry": "B1", "area_percent_of_strongest": 2, "kinetic_energy_and_motion": "Li 88%"}, {"frequency_cm-1": 472, "symmetry": "B2", "area_percent_of_strongest": "<1", "kinetic_energy_and_motion": "Li 91%"}, {"frequency_cm-1": 472, "symmetry": "A2", "area_percent_of_strongest": "<1", "kinetic_energy_and_motion": "Li 68%, O 20%"}, {"frequency_cm-1": 489, "symmetry": "A1", "area_percent_of_strongest": "<1", "kinetic_energy_and_motion": "Li 70%, O 18%"}, {"frequency_cm-1": 771, "symmetry": "A1", "area_percent_of_strongest": 37, "kinetic_energy_and_motion": "O 79%, As 20%; stretches As–O antisymmetrically"}, {"frequency_cm-1": 776, "symmetry": "B2", "area_percent_of_strongest": 23, "kinetic_energy_and_motion": "O 80%, As 20%; stretches As–O antisymmetrically"}, {"frequency_cm-1": 789, "symmetry": "A1", "area_percent_of_strongest": 81, "kinetic_energy_and_motion": "O 86%; stretches As–O"}, {"frequency_cm-1": 799, "symmetry": "B2", "area_percent_of_strongest": 2, "kinetic_energy_and_motion": "O 91%; stretches As–O"}, {"frequency_cm-1": 804, "symmetry": "B1", "area_percent_of_strongest": 44, "kinetic_energy_and_motion": "O 80%, As 20%; stretches As–O antisymmetrically"}, {"frequency_cm-1": 807, "symmetry": "A2", "area_percent_of_strongest": 7, "kinetic_energy_and_motion": "O 80%, As 20%; stretches As–O antisymmetrically"}, {"frequency_cm-1": 817, "symmetry": "A1", "area_percent_of_strongest": 100, "kinetic_energy_and_motion": "O 93%; stretches As–O"}, {"frequency_cm-1": 844, "symmetry": "B2", "area_percent_of_strongest": 8, "kinetic_energy_and_motion": "O 84%; stretches As–O"}], "optical_modes_by_where_symmetry_allows_them": {"Raman": "9A2", "Raman and infrared": "14A1 + 8B1 + 14B2"}, "mean_electronic_permittivity": 2.75}, "ground_state": {"method": "r²SCAN", "program": "dft", "energy_above_hull_meV_per_atom": 0, "magnetic_order": "none"}, "notes_on_the_results": {"notes": ["Its lines under 50 cm⁻¹ aren't counted among the strongest, in the shares or in the efficiencies. They lie close to the laser's own line, and their areas go nearly as the inverse square of an unsure frequency. As calculated, and in percent of the strongest line above 50 cm⁻¹, those areas are 20 at 45 and 8 at 47 cm⁻¹.", "The line at 789 cm⁻¹ is 81% as strong as the strongest, so a small error could make them change places.", "In the vibration at 817 cm⁻¹, with the largest move of an atom taken as 0.1 Å, the first-order changes of length include 0.00 to +0.11 Å for As–O (1.69 to 1.70 Å long), −0.09 to 0.00 Å for Li–O (1.92 to 2.07 Å long, and changing most at 1.92) and −0.08 to 0.00 Å for Cs–O (3.05 to 3.59 Å long, and changing most at 3.59).", "For the three strongest lines above 50 cm⁻¹, the sites with at least 15% of the kinetic energy are: O3 (90%) in the A1 line at 817 cm⁻¹; O2 (61%) and O1 (24%) in the A1 line at 789 cm⁻¹; Cs1 (55%) and Cs2 (43%) in the A1 line at 71 cm⁻¹. An element's sites are numbered in the structure's order.", "Polar modes are given at their transverse frequencies, with only the Raman area that is scattered within about 15 cm⁻¹ of those. Their longitudinal and oblique waves scatter at other frequencies, up to 852 cm⁻¹, and are left out of the lines, the total and the shares."]}, "run_times": {"this_property": ["r²SCAN DFPT Γ-point phonons, permittivity and Born charges with their ground state (16 atoms, 45 k-points, further k-points of its own for the field's response): 41 s on 16 vCPUs (AMD EPYC).", "r²SCAN DFPT Raman tensors and χ⁽²⁾ with their ground state (16 atoms, 18 k-points, 48-point k-mesh for the density and further k-points of its own for the field's response): 63 s on 16 vCPUs (AMD EPYC).", "Together these used 28 vCPU-minutes."]}}